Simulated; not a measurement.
{"formula": "Sr5Sn3", "space_group": "I4/mcm", "property": "Mössbauer parameters", "of": {"nucleus": "119Sn"}, "method": {"name": "r²SCAN", "program": "dft", "known_error": "In our tests its isomer shifts missed 27 measured ones by 0.12 mm/s on average, and its splittings were typically a quarter off, and too large for tin(II)."}, "notes": ["The parameters are for atoms at rest. Velocities are for the γ ray of 23.87 keV. The splitting has the sign of eQVzz, for the excited level's tabulated quadrupole moment Q of −132 mb (Stone, IAEA, INDC(NDS)-0833, 2021). A site's number counts its element's sites in the structure's order.", "The isomer shift is against CaSnO₃ or SnO₂, from the density at the nucleus by a straight line that is fitted to the measured shifts of 27 sites. How well it ranks similar crystals hasn't been tested.", "Spin–orbit coupling is left out, which can move the gradients at and beside Sn. In our tests it moved some heavy elements' by next to nothing, and Bi's in Bi₂Se₃ by over half."], "caution": "The crystal's structure or ground state is in some doubt; see the notes after the results.", "values": {"sites": {"Sn1": {"isomer_shift_mm_per_s": 1.88, "quadrupole_splitting_mm_per_s": 0.23, "Vzz_1e21_V_per_m2": -2.74, "asymmetry": 0, "Vzz_axis": "along c"}, "Sn2": {"isomer_shift_mm_per_s": 1.86, "quadrupole_splitting_mm_per_s": -1.59, "Vzz_1e21_V_per_m2": 19.0, "asymmetry": 0.27, "Vzz_axis": "at right angles to c (towards a neighbouring Sn)"}}, "mean_isomer_shift_mm_per_s": 1.87}, "structure": {"cell": {"a": 8.608, "c": 16.438}, "sites": [["Sr", "4c", 0, 0, 0], ["Sr", "16l", 0.1787, 0.6787, 0.1401], ["Sn", "4a", 0, 0, 0.25], ["Sn", "8h", 0.3803, 0.8803, 0]], "relaxed_in": "r²SCAN", "starting_structure": "a measured one from the Crystallography Open Database"}, "ground_state": {"method": "r²SCAN", "program": "dft", "energy_above_hull_meV_per_atom": 4, "magnetic_order": "none"}, "notes_on_the_results": {"notes": ["By Löwdin's projections, Sn1's valence shell holds 1.39 s and 3.39 p electrons, of which the p orbital along the axis of Vzz holds 1.13 electrons, and the two across it 1.13 each on average; Sn2's valence shell holds 1.30 s and 3.24 p electrons, of which the p orbital along the axis of Vzz holds 0.86 electrons, and the two across it 1.19 each on average. These counts move charge from anions to cations, so they compare only between sites with like neighbours, and to about 0.03 electron. In our tests such counts followed large changes of a gradient, but not always those of about 10%. In a few test crystals an s electron was worth about +3.6 mm/s of shift, and a p electron −0.4.", "The remaining notes are on the crystal's structure and ground state.", "The ground state's bands, in r²SCAN, touch or overlap only slightly, and that functional can close a real gap.", "Spin–orbit coupling takes the ground state's density of states at the Fermi level from 0.17 to 0.12 per eV per atom."]}, "run_times": {"this_property": ["r²SCAN single point with electric field gradients (16 atoms, 392 k-points): 11 s on 16 vCPUs (AMD EPYC).", "r²SCAN single point with electric field gradients (16 atoms, 147 k-points): 21 s on 4 vCPUs (AMD EPYC).", "r²SCAN single point (16 atoms, 147 k-points): 32 s on 4 vCPUs (AMD EPYC).", "Together these used 6.5 vCPU-minutes."]}}